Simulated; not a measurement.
{"material": "amorphous Zr₄₅Hf₃₇La₁₈ oxynitride with 37% N", "family": "amorphous high-κ oxides", "design": {"base": "Zr", "second": "Hf", "second_percent": 37, "third": "La", "third_percent": 18, "fourth": null, "fourth_percent": 0, "nitrogen": 37}, "nominal_atomic_percent": {"Hf": 14.17, "La": 6.89, "N": 22.83, "O": 38.88, "Zr": 17.23}, "method": "One cell of this glass, which learned potentials quenched from the melt and DFT then relaxed. One cell's values scatter about the glass's. Springs kept the hot anions from pairing. So fast a quench leaves more disorder than a real glass has, and the composition may really crystallise or unmix. VASP then calculated the cells in r²SCAN+rVV10 at one k-point, without spin. A cell counts as relaxed if no force is over 0.15 eV/Å. A learned potential proposes how the ions follow a strain or a field, and directions in which it slides are pinned. That can leave one cell's modulus a fifth too high. The moduli are Voigt's averages, an upper bound. Neighbours are counted within 1.32 times the cation's usual distance to its three nearest anions, and their means are over the cations. The mean bond length averages each kind of bond's median. The formation energy is from the elements' crystals and molecules, whose runs had their own cutoff and k-meshes, with no correction. The electrons' responses are plain r²SCAN's. The spectrum is of independent electrons on a finer mesh, with the empty bands raised by HSE06's shift. Tauc's line is fitted where α is 30,000 to 200,000 per cm, and no gap is given where it ends well below the cells' lowest transitions. The index is at 633 nm, from ε∞ in a finite field, with that spectrum's dispersion.", "check_against_measurements": {"summary": "Against measurements on dense films and bulk glasses of oxides and oxynitrides, this method's mean error, and its root-mean-square error in a change, were: density 1% low and 5% (45 cases); Young's modulus 18% low and 21% (29 cases); index 1% high and 3% (34 cases); dielectric constant κ 3% low and 37% (76 cases); Tauc gap 13% low and 23% (31 cases, and 1 with no value). Over amorphous materials of all sorts, they were 1% high and 2% for 50 bond lengths, and 1% high and 13% for 53 coordination numbers. No formation energy or thermal conductivity was compared.", "properties": {"density": {"bar": "met", "least_change_taken_as_resolved": "12%"}, "Young's modulus": {"bar": "missed, with an error in a change of 21% (23% among films), against a bar of 11% and 64% for predicting no change", "least_change_taken_as_resolved": "26%"}, "refractive index": {"bar": "missed, with an error in a change of 4.1% among films, against a bar of 3.5% and 19% for predicting no change", "least_change_taken_as_resolved": "7%"}, "dielectric constant κ": {"bar": "missed, with an error in a change of 37% (45% among films), against a bar of 15% and 90% for predicting no change", "least_change_taken_as_resolved": "57%"}, "Tauc gap": {"bar": "missed, with an error in a change of 23%, against a bar of 9% and 39% for predicting no change", "least_change_taken_as_resolved": "26%"}, "mean bond length": {"bar": "missed, with an error in a change of 2.7% among films, against a bar of 2% and 22% for predicting no change", "least_change_taken_as_resolved": "4%"}, "mean coordination number": {"bar": "missed, with an error in a change of 13% (15% among films), against a bar of 10% and 69% for predicting no change", "least_change_taken_as_resolved": "17%"}}}, "known_limit": "In the comparison with measurements, five of nine films with much La or Zr had a calculated κ of 1.6 to 1.8 times the measured one, though two of LaLuO₃ had a third too little. So a rise in κ that comes from adding either may not be real.", "atoms_in_the_cell": {"Hf": 14, "La": 7, "N": 23, "O": 40, "Zr": 18}, "density_g_per_cm3": 7.286, "youngs_modulus_gpa": 104.46, "mean_coordination": 6.026, "mean_bond_length_angstrom": 2.233, "formation_energy_ev_per_atom": -2.932, "bulk_modulus_gpa": 118.442, "shear_modulus_gpa": 38.603, "failures": [], "structure_from_the_learned_potential": {"cubic_cell_side_angstrom": 11.185, "positions_angstrom": {"Hf": [[7.876, 0.176, 2.441], [10.091, 6.446, 1.856], [3.513, 5.243, 5.604], [10.431, 4.32, 9.561], [7.282, 9.291, 8.193], [10.734, 0.927, 3.068], [7.554, 5.837, 8.077], [9.006, 3.466, 6.478], [6.754, 6.145, 0.28], [4.26, 11.176, 7.247], [10.154, 6.218, 5.164], [3.215, 2.301, 4.563], [1.714, 10.828, 5.134], [9.101, 3.547, 1.194]], "La": [[5.594, 2.973, 1.555], [4.988, 9.89, 10.836], [3.573, 6.584, 9.561], [1.572, 2.774, 7.53], [7.222, 0.607, 5.556], [5.189, 7.963, 5.824], [7.632, 1.766, 9.307]], "N": [[9.718, 11.029, 1.286], [3.165, 2.696, 0.235], [5.223, 7.582, 0.381], [8.8, 5.066, 2.786], [7.487, 3.773, 7.907], [11.107, 2.452, 1.691], [2.94, 0.348, 3.506], [9.578, 2.714, 10.449], [3.014, 5.696, 0.502], [6.991, 9.943, 1.307], [2.07, 3.822, 5.4], [9.271, 5.978, 9.171], [8.018, 9.686, 3.89], [1.344, 11.048, 0.311], [4.762, 3.593, 4.793], [10.569, 8.209, 0.359], [0.25, 10.218, 3.428], [5.79, 1.385, 7.38], [10.398, 7.616, 3.583], [0.767, 5.508, 2.642], [2.826, 1.097, 6.217], [5.823, 5.446, 2.174], [3.535, 0.439, 9.207]], "O": [[10.675, 3.754, 7.656], [6.96, 6.983, 4.345], [3.197, 6.899, 6.958], [11.06, 10.657, 6.038], [10.557, 5.056, 0.39], [2.182, 8.263, 2.045], [5.468, 5.515, 6.424], [9.105, 1.511, 7.171], [5.038, 8.597, 3.156], [3.427, 6.415, 3.996], [2.391, 9.818, 7.302], [6.995, 10.475, 9.848], [5.79, 2.139, 10.604], [2.92, 8.809, 10.004], [4.365, 0.243, 1.305], [10.359, 7.957, 6.265], [10.347, 4.123, 4.996], [0.98, 6.329, 5.537], [8.477, 10.168, 6.902], [5.272, 9.433, 7.908], [1.985, 8.772, 5.048], [6.122, 6.021, 9.521], [8.161, 7.399, 1.132], [7.408, 4.235, 0.28], [7.825, 2.095, 1.719], [3.905, 3.658, 8.026], [7.395, 3.193, 5.199], [9.438, 11.114, 9.799], [2.471, 3.016, 2.695], [5.05, 10.425, 5.355], [0.114, 9.308, 8.533], [7.071, 7.614, 7.191], [9.068, 0.966, 4.046], [0.506, 0.88, 8.867], [0.75, 1.656, 4.468], [1.025, 6.825, 8.688], [6.126, 0.895, 3.352], [8.544, 5.538, 6.157], [8.635, 8.514, 9.455], [1.211, 3.944, 9.882]], "Zr": [[1.505, 7.258, 3.677], [10.214, 11.06, 7.819], [7.018, 5.061, 3.954], [1.905, 10.371, 9.34], [10.734, 1.077, 11.015], [0.724, 3.772, 3.784], [7.053, 8.299, 2.709], [8.623, 9.65, 0.008], [4.107, 2.334, 9.648], [0.588, 9.473, 1.48], [1.34, 7.955, 6.978], [9.91, 9.366, 4.718], [4.141, 6.756, 1.854], [10.51, 7.588, 9.552], [2.576, 1.177, 1.481], [1.685, 4.245, 0.728], [5.727, 3.415, 6.746], [4.721, 10.635, 3.263]]}}, "structure_relaxed_by_dft": {"cubic_cell_side_angstrom": 11.146, "positions_angstrom": {"Hf": [[7.482, 0.835, 2.34], [10.286, 6.265, 1.959], [3.375, 5.072, 5.966], [10.444, 4.34, 9.257], [7.119, 8.856, 8.547], [10.492, 0.751, 3.025], [7.555, 5.799, 7.907], [8.96, 3.306, 6.233], [6.845, 6.495, 0.336], [4.272, 11.066, 7.209], [10.428, 5.88, 5.719], [3.62, 2.267, 4.509], [1.66, 10.738, 5.033], [8.69, 3.796, 0.729]], "La": [[4.947, 3.377, 1.083], [4.81, 10.034, 10.904], [3.746, 6.774, 9.509], [1.135, 2.404, 6.9], [7.332, 0.306, 5.616], [5.22, 7.838, 5.823], [7.406, 1.745, 9.267]], "N": [[9.309, 0.284, 1.29], [2.828, 2.627, 0.116], [5.151, 7.675, 0.409], [8.624, 5.063, 2.364], [7.659, 3.668, 7.82], [0.302, 2.193, 1.768], [2.841, 0.091, 3.388], [9.541, 2.762, 10.239], [3.28, 5.454, 0.421], [6.755, 10.167, 1.73], [2.157, 3.596, 5.152], [9.364, 6.049, 8.946], [8.257, 9.476, 4.284], [1.263, 10.921, 0.284], [4.851, 3.844, 4.911], [10.79, 7.95, 0.663], [0.138, 10.021, 3.268], [5.778, 1.364, 7.231], [10.561, 7.031, 3.913], [0.97, 5.28, 2.467], [2.885, 0.983, 6.041], [5.823, 5.471, 2.035], [3.514, 0.466, 9.13]], "O": [[10.659, 4.171, 7.224], [6.843, 6.798, 4.305], [3.325, 6.984, 7.102], [10.947, 10.422, 6.08], [10.557, 5.046, 0.187], [2.381, 7.998, 2.248], [5.534, 5.471, 7.057], [9.396, 1.476, 7.007], [5.078, 8.529, 3.272], [3.588, 6.329, 4.26], [2.41, 9.781, 7.292], [6.894, 10.385, 10.083], [5.332, 2.79, 9.973], [2.833, 8.832, 10.137], [4.375, 0.526, 1.317], [10.528, 7.737, 6.525], [10.374, 3.974, 4.699], [1.354, 6.052, 5.821], [8.161, 10.26, 7.492], [5.208, 9.315, 8.067], [1.692, 8.626, 5.051], [6.549, 6.924, 9.43], [8.141, 7.779, 1.278], [7.313, 4.647, 10.818], [7.246, 2.417, 1.18], [3.515, 3.712, 7.609], [7.332, 3.188, 5.09], [9.35, 11.133, 9.873], [2.901, 2.859, 2.704], [5.106, 10.253, 5.369], [0.163, 9.233, 8.648], [7.272, 7.654, 6.99], [8.753, 1.245, 3.86], [0.457, 0.837, 8.848], [0.527, 1.421, 4.582], [1.157, 6.801, 8.855], [5.848, 1.1, 3.624], [8.511, 5.43, 6.025], [8.769, 8.592, 9.769], [1.253, 3.847, 9.545]], "Zr": [[1.67, 6.905, 3.866], [10.059, 10.812, 7.909], [6.991, 4.958, 3.748], [1.852, 10.408, 9.353], [10.663, 1.15, 10.938], [0.838, 3.485, 3.546], [7.158, 8.419, 2.992], [8.402, 9.819, 0.251], [3.505, 2.504, 9.34], [0.943, 9.237, 1.507], [1.439, 7.943, 7.124], [10.158, 8.938, 4.758], [4.168, 6.743, 1.882], [10.556, 7.531, 9.729], [2.39, 1.151, 1.512], [1.62, 4.305, 0.459], [5.825, 3.403, 6.716], [4.743, 10.562, 3.218]]}}, "run_times": ["melt and quench on the learned potential PET-MAD-S 1.6 (with VASP's single points, to correct its pressure), 6 runs (99 to 102 atoms): 7,377 to 8,803 s each on 4 vCPUs (AMD EPYC).", "r²SCAN+rVV10 relaxation in VASP, 6 runs (99 to 102 atoms): 685 to 5,084 s each on 16 vCPUs (AMD EPYC).", "r²SCAN response to a field in VASP, 4 runs (99 to 102 atoms): 2,117 to 4,347 s each on 16 vCPUs (AMD EPYC, Intel Xeon).", "r²SCAN+rVV10 force constants in VASP, 4 runs (99 to 102 atoms): 835 to 1,243 s each on 16 vCPUs (AMD EPYC, Intel Xeon).", "r²SCAN+rVV10 elastic constants in VASP, 6 runs (99 to 102 atoms): 977 to 2,740 s each on 16 vCPUs (AMD EPYC).", "HSE06 levels in VASP, 4 runs (99 to 102 atoms): 394 to 688 s each on 16 vCPUs (AMD EPYC).", "r²SCAN optical spectrum in VASP, 4 runs (99 to 102 atoms): 1,211 to 1,497 s each on 16 vCPUs (AMD EPYC)."]}